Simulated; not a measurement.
{"material": "amorphous Ge₃₅As₃₀S₃₅", "nominal_atomic_percent": {"As": 30.0, "Ge": 35.0, "S": 35.0}, "how_its_cells_were_made": "A learned potential (a NEP) cooled 6 melts of about 100 atoms (starting temperature 1200 K) at 0.7 K/ps, under 0.3 GPa, and another, PET-MAD, annealed them. VASP, in r²SCAN+rVV10 without spin, then relaxed each glass's atoms and volume at 0 K. The melts were cooled under a load, which was chosen to bring six trial glasses near their measured densities. So fast a quench leaves more disorder than a real glass has, and the composition may really crystallise or unmix.", "cell": "Number 1 of 6. One cell's values scatter about the glass's.", "atoms_in_the_cell": {"As": 30, "Ge": 35, "S": 35}, "structure": {"method": "A learned potential's quench, last relaxed in r²SCAN+rVV10 by our DFT code.", "cubic_cell_side_angstrom": 13.437, "positions_angstrom": {"As": [[12.34, 12.05, 2.41], [9.52, 6.99, 6.24], [2.01, 12.48, 7.95], [10.65, 1.13, 4.27], [5.94, 13.15, 2.74], [7.61, 4.57, 10.89], [1.08, 11.75, 1.18], [9.57, 5.37, 2.89], [5.49, 3.7, 3.2], [10.88, 9.08, 11.15], [9.59, 4.65, 5.26], [7.76, 6.71, 9.72], [12.46, 1.05, 2.5], [9.55, 13.16, 9.81], [11.69, 10.36, 7.78], [12.62, 1.37, 7.09], [13.19, 12.25, 6.99], [10.06, 6.77, 8.69], [9.1, 2.18, 2.57], [11.23, 9.68, 0.09], [4.51, 2.02, 1.62], [8.46, 4.85, 13.2], [10.29, 1.26, 7.97], [13.37, 12.11, 10.83], [10.83, 1.8, 0.78], [6.04, 5.1, 12.71], [1.37, 7.54, 1.2], [5.79, 1.82, 4.73], [10.21, 3.0, 9.73], [12.74, 0.62, 12.21]], "Ge": [[8.61, 8.14, 11.55], [3.25, 4.44, 3.98], [5.06, 2.35, 8.61], [2.5, 3.16, 0.94], [8.41, 11.89, 8.05], [4.16, 5.61, 7.22], [4.64, 7.98, 3.75], [12.46, 2.52, 10.62], [4.02, 9.62, 10.41], [11.5, 6.85, 3.17], [0.2, 11.83, 4.51], [11.16, 11.31, 10.04], [7.06, 12.89, 12.99], [6.3, 10.46, 10.55], [8.39, 13.29, 2.34], [5.56, 2.7, 12.95], [7.88, 1.74, 6.27], [12.33, 7.52, 0.89], [13.25, 5.7, 4.69], [10.62, 8.89, 4.46], [1.66, 9.65, 2.41], [4.33, 1.7, 11.01], [12.99, 4.37, 12.36], [4.03, 1.77, 6.37], [7.87, 7.14, 3.24], [7.16, 6.88, 5.55], [1.53, 8.67, 12.47], [13.39, 10.54, 12.77], [2.27, 6.79, 11.0], [2.42, 10.17, 8.57], [0.88, 7.61, 7.9], [2.04, 4.74, 12.49], [5.67, 11.61, 4.98], [3.41, 12.82, 5.87], [1.64, 1.42, 12.64]], "S": [[1.95, 13.17, 4.17], [11.16, 4.78, 8.7], [6.85, 12.95, 6.82], [2.32, 2.98, 11.0], [7.03, 9.48, 12.39], [5.47, 12.01, 0.76], [2.77, 3.71, 6.11], [1.45, 3.73, 2.82], [11.87, 3.85, 0.82], [9.61, 12.53, 4.03], [3.85, 9.93, 2.97], [0.49, 9.31, 9.38], [3.14, 13.39, 11.85], [7.29, 2.38, 8.41], [12.64, 7.18, 6.58], [0.56, 9.6, 4.36], [4.3, 7.4, 10.22], [5.71, 8.57, 5.66], [9.89, 11.02, 6.61], [7.55, 1.66, 12.99], [8.66, 9.21, 3.21], [2.69, 8.6, 7.01], [6.2, 4.97, 6.11], [9.0, 12.21, 0.41], [6.47, 12.69, 10.82], [4.56, 4.43, 9.18], [8.94, 7.02, 0.04], [5.9, 7.13, 2.12], [3.4, 9.94, 12.51], [0.37, 2.17, 8.79], [11.74, 4.0, 5.26], [7.51, 9.94, 8.74], [12.29, 6.51, 12.22], [2.88, 6.67, 4.26], [1.19, 5.86, 9.25]]}}, "density": {"method": "The volume that VASP's r²SCAN+rVV10 gave after the learned potential's quench.", "known_error": "It was about 4% under the measured density in 32 chalcogenide glasses and films.", "g_per_cm3": 4.05}, "thermal_conductivity": {"method": "Calculated by the harmonic theory of Allen and Feldman, in r²SCAN+rVV10 without spin, by our plane-wave PAW DFT code. That relaxed the cell's atoms again at its volume, to 0.003 eV/Å, and found its force constants by perturbation theory, at 300 eV and Γ. They were interpolated to 4×4×4 wavevectors, with the long-ranged forces of the Born charges. A mode's diffusivity sums its couplings to the others by the heat flux, and we gave that sum's delta function a Gaussian's standard deviation of 0.56 meV, which is four spacings of the lower half of the modes. The modes have Bose–Einstein statistics, and the structure is frozen at every temperature. Anharmonicity, the long free paths of sound waves, any electrons' heat and a film's interfaces are left out.", "known_error": "It usually reads low, and it failed its check on changes. For about 35 chalcogenide glasses and films at room temperature, it gave a median of about 0.75 of the measured value, and 0.6 to 1.15 for eight in ten. Most bulk selenides read about 0.7, as did Ge₂Sb₂Te₅, the best-measured film, while one laboratory's films and two Te-rich glasses mostly read high. It followed the changes among bulk Ge–Ga–Se glasses, but among like tellurides it did worse than assuming none. Other temperatures are unchecked, and many such glasses soften or crystallise below 600 K.", "at_300_k_w_per_m_k": 0.238, "along_x_y_and_z_at_300_k_w_per_m_k": [0.233, 0.227, 0.255], "by_temperature_w_per_m_k": {"100 K": 0.202, "150 K": 0.222, "200 K": 0.231, "250 K": 0.236, "300 K": 0.238, "400 K": 0.241, "500 K": 0.243, "600 K": 0.244}}, "dielectric_response": {"method": "Perturbation theory in r²SCAN+rVV10 by our DFT code, on one shifted k-point, with the ions' part from the harmonic modes at Γ. One soft mode can dominate that part in a cell.", "known_error": "These weren't checked against measurements, and defect levels in a quenched cell's gap can inflate them. In 99 chalcogenide cells the electronic constant was a median 6% above that of a method in VASP, and the static one 9%. In this cell, the program warned that the k-points may be too few for this response.", "electronic_dielectric_constant": 11.5, "static_dielectric_constant": 16.1, "mean_born_charges_e": {"As": 0.0, "Ge": 1.95, "S": -1.95}}, "run_times": ["r²SCAN+rVV10 relaxation, perturbation theory with a field and Allen–Feldman sums in our DFT code (100 atoms): 651 s on 16 vCPUs (AMD EPYC)."]}